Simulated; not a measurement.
{"formula": "Mg2HfS4", "space_group": "P4_122", "property": "elastic stiffness", "method": {"name": "r²SCAN, from the stresses under strains of about 1% with the atoms relaxed, at 0 K", "program": "dft", "known_error": "In our tests of r²SCAN on semiconductors and insulators without moments, the bulk modulus was typically 6% from the measured one (167 crystals), and the shear modulus 4%, mostly too high (57)."}, "notes": ["The constants are the independent ones, in Voigt's notation, with x along a and y in the plane of a and b.", "The first three moduli are a polycrystal's, as Hill's means of Reuss's and Voigt's bounds, and they give the sound speeds and the Debye temperature. The hydrostatic bulk modulus is a single crystal's, in the limit of zero pressure. The minimum conductivity is Cahill's estimate of what vibrations alone would carry in the same solid fully disordered, at high temperature, and isn't the crystal's.", "An elastically stable crystal can still have unstable vibrations.", "The values leave out spin–orbit coupling.", "The remaining notes are on the crystal's structure and ground state.", "The gap in r²SCAN is typically 20 to 30% too narrow, by our tests."], "structure": {"cell": {"a": 7.537, "c": 10.571}, "sites": [["Mg", "4a", 0, 0.2467, 0], ["Mg", "4c", 0.2493, 0.2493, 0.375], ["Hf", "4b", 0.5, 0.238, 0], ["S", "8d", 0.0178, 0.2537, 0.7546], ["S", "8d", 0.2569, 0.4846, 0.9907]], "relaxed_in": "r²SCAN", "starting_structure": "a calculated one from the Alexandria database"}, "values": {"bulk_modulus_GPa": 72.5, "shear_modulus_GPa": 28.3, "young_modulus_GPa": 75.2, "poisson_ratio": 0.33, "elastically_stable": true, "elastic_constants_GPa": {"C11": 118, "C12": 38.9, "C13": 61.4, "C33": 93.1, "C44": 40.2, "C66": 17.6}, "density_g_per_cm3": 3.93, "hydrostatic_bulk_modulus_GPa": 72.5, "bulk_modulus_bounds_GPa": [72.5, 72.5], "shear_modulus_bounds_GPa": [25.9, 30.8], "universal_anisotropy_index": 0.95, "bulk_over_shear_modulus": 2.56, "young_moduli_along_x_y_z_GPa": [77.6, 77.6, 45.1], "linear_compressibilities_along_x_y_z_per_TPa": [4.48, 4.48, 4.83], "longitudinal_sound_speed_km_per_s": 5.3, "transverse_sound_speed_km_per_s": 2.68, "mean_sound_speed_km_per_s": 3.01, "debye_temperature_K": 322, "minimum_lattice_thermal_conductivity_W_per_m_K": 0.77}, "ground_state": {"method": "r²SCAN", "program": "dft", "energy_above_hull_meV_per_atom": 17, "magnetic_order": "none"}, "run_times": {"this_property": ["r²SCAN relaxation in a fixed cell for the elastic constants, 5 runs (28 atoms, 36 k-points): from 11 s (2 steps) to 50 s (5 steps) on 16 vCPUs, summing to 2.7 min."]}}